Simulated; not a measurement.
{"material": "amorphous SiO₂/largely crystalline HfO₂ with an oxide layer of 75% Sm and 25% Ti", "family": "dipole layers between amorphous silica and largely crystalline hafnia", "design": {"dopant": "Ti", "codopant": "Sm", "share": 75}, "added_cations_1e14_per_cm2": {"Sm": 5.44, "Ti": 1.81}, "method": "Learned potentials made this structure. NEP89 quenched the two films, and PET-MAD relaxed them, and then, with every mass set to 25 u, melted the middle of the stack at 5000 K, held it at 3200 K for 4.5 ps, cooled it to 1400 K in 9 ps and then to 100 K, and relaxed it. r²SCAN in our DFT code at 500 eV (PAW, Γ point, dipole correction) then relaxed it for up to 12 steps, towards 0.12 eV/Å. Atoms tagged 0 stayed where the potentials put them, and those tagged 2 moved as one body. The undoped stacks' and crystalline oxides' values were calculated beforehand in our DFT code, with the same PAW files. A threshold shift is the vacuum step of a blank, which is the same stack with a layer of HfO₂, less this stack's. The learned potential is poor for open 4f shells, so it melted Y in place of Sm, and only the DFT relaxation tells the two apart. There Sm is trivalent, with its 4f electrons held in the core, so their levels are left out of the gap.", "check_against_measurements": "This method missed its check: for six elements, differences between mean shifts were 0.32 V off, where 0.25 was allowed and predicting no change gives 0.44. That supports a large change's direction, and not its size. The other quantities are unchecked. No measured shift was compared for Sm. Measured with Ti alone, in other stacks: about +0.25 V for 1 nm of its oxide (Maeng et al., Applied Physics Letters 96, 082905, 2010).", "limits": "There is no silicon channel, gate metal or fixed charge, and the layer was put at the interface by hand. The potentials have no explicit long-range electrostatics. PET-MAD's energies favour large dipoles more than r²SCAN's do, so it probably exaggerates differences between layers. The slab's free faces can set its gap. The melt's height is fixed by an assumed volume for each oxide, which the added thickness mostly repeats.", "note": "This is one small glass. Its step scatters from glass to glass by 0.6 to 1.2 V, depending on the layer, so only the mean of many is a prediction. A state's shares are as our DFT code divides it among the atoms, and another division would give other shares.", "caution": "Some of these results are doubtful; see the notes after them.", "zero_of_the_shifts": "The blank only adds HfO₂ to HfO₂, which should shift nothing, yet its vacuum step lies 0.26 ± 0.05 V from that of the stack with no layer, for an unknown cause. So the zero of these shifts is unsure by about that much, and those from the blank were mostly more negative than the measured ones.", "threshold_shift_of_all_cells_V": {"mean": -0.375, "standard_error": 0.073, "cells": 128, "mean_from_the_stack_with_no_layer": -0.11}, "r2SCAN": {"vacuum_step_hafnia_less_silica_eV": -1.41, "slab_gap_eV": 4.183, "highest_filled_state_shares": {"O": 0.95, "Si": 0.0, "Hf": 0.04, "Sm": 0.0, "Ti": 0.0}, "lowest_empty_state_shares": {"O": 0.23, "Si": 0.01, "Hf": 0.03, "Sm": 0.07, "Ti": 0.67}, "threshold_shift_V": 0.459, "largest_force_left_eV_per_angstrom": 0.059, "dopants": {"Sm": {"effective_coordination_number": 5.09, "oxygen_bond_angstrom": 2.297, "share_of_its_oxygens_on_Si": 0.44, "share_of_its_oxygens_on_Hf": 0.48}, "Ti": {"effective_coordination_number": 3.69, "oxygen_bond_angstrom": 1.821, "share_of_its_oxygens_on_Si": 0.12, "share_of_its_oxygens_on_Hf": 0.5}}, "Si_O_Si_bridges": 43, "oxygens_on_one_Si": 10, "O_O_bonds": 0}, "structure_from_the_learned_potentials": {"cell_angstrom": [10.5, 10.5, 29.0], "elements": "O O O O Si O O Si O O O Si O O Si O O Si O O O O O O O O O O Si O Si O Si O O Si O Si O O O O Si O Si O O Si O O Si Si Si O O Si O O O O O Si Si O Si Si O Si Si Si O O O O O O O O O O Hf Hf Hf Hf Hf O Hf O O Hf Hf O O O O O O O O Hf O O O Hf Hf O Hf O O Hf Hf O Hf O O Hf O O O O O O Hf O O Hf Hf Hf O O Hf Hf Hf O Hf O O O O O O O O O O Sm O O Sm Sm O O Ti O O Ti O O O O Sm O Sm Sm O", "tags": "010000101011000010001100101101100111011101101010101010001111111000110110212121212221211122121222221122121221111222212111122112112111222211111221111111111111111111111", "positions_angstrom": [[1.927, 1.31, 7.534], [7.698, 8.758, 12.039], [3.949, 4.829, 5.762], [0.362, 1.265, 5.413], [1.901, 1.433, 5.901], [4.692, 8.739, 5.278], [6.559, 6.33, 12.192], [2.369, 4.428, 5.892], [9.39, 0.295, 11.98], [0.579, 6.617, 7.336], [1.697, 7.365, 15.761], [5.862, 4.888, 11.839], [9.398, 4.539, 7.113], [5.057, 4.369, 7.963], [8.849, 8.543, 5.958], [2.846, 0.21, 5.386], [0.623, 5.39, 18.164], [0.757, 1.27, 8.65], [10.086, 7.746, 5.237], [2.122, 8.178, 5.757], [10.086, 1.98, 15.672], [9.119, 6.508, 12.519], [7.41, 8.107, 5.325], [7.438, 3.297, 8.339], [5.458, 2.431, 9.702], [5.612, 6.641, 6.572], [4.914, 7.945, 9.454], [2.46, 8.444, 9.869], [5.364, 5.053, 6.532], [10.005, 3.755, 11.778], [2.883, 5.234, 11.911], [6.166, 9.104, 7.396], [8.04, 3.655, 6.862], [2.066, 4.07, 11.13], [0.144, 5.012, 9.456], [8.855, 8.271, 9.154], [9.86, 1.13, 7.845], [8.653, 9.347, 15.007], [4.496, 1.26, 11.778], [0.649, 2.513, 9.641], [2.357, 2.89, 5.339], [8.32, 9.74, 9.683], [7.886, 7.151, 11.691], [6.804, 4.389, 6.051], [0.102, 10.207, 12.894], [1.598, 4.3, 7.348], [4.032, 8.654, 11.951], [5.981, 8.136, 6.089], [6.917, 0.764, 11.347], [1.528, 5.65, 5.138], [5.472, 1.091, 10.536], [9.491, 1.085, 6.258], [6.056, 3.756, 9.064], [8.904, 10.156, 5.806], [3.611, 9.394, 7.584], [0.962, 7.053, 5.819], [6.718, 3.695, 12.524], [10.367, 8.15, 9.722], [8.048, 7.154, 10.032], [0.988, 0.032, 9.637], [6.126, 4.836, 10.241], [8.092, 10.117, 11.245], [3.769, 7.823, 10.616], [8.875, 8.168, 7.532], [4.966, 9.235, 8.475], [0.256, 5.11, 7.851], [3.412, 6.276, 10.788], [0.547, 3.845, 10.569], [3.306, 9.262, 5.985], [1.063, 9.06, 10.238], [5.173, 10.47, 9.459], [8.444, 2.309, 6.038], [2.545, 6.577, 23.8], [2.892, 2.264, 16.575], [2.541, 1.328, 23.803], [5.963, 2.623, 19.379], [6.043, 9.017, 23.859], [0.64, 2.767, 17.997], [4.29, 1.367, 21.849], [4.444, 0.285, 18.316], [9.544, 5.206, 22.329], [4.293, 2.621, 23.433], [0.794, 7.869, 23.431], [9.608, 4.055, 18.563], [7.792, 7.87, 23.43], [7.862, 2.726, 14.626], [0.629, 6.696, 19.7], [7.865, 8.115, 17.991], [7.792, 1.37, 21.848], [0.793, 2.619, 23.432], [4.429, 0.654, 16.274], [2.544, 9.018, 23.862], [0.746, 8.188, 18.265], [0.795, 4.091, 22.043], [0.789, 1.369, 21.847], [2.544, 3.769, 23.86], [9.542, 6.574, 23.801], [7.79, 6.62, 21.846], [4.417, 5.006, 18.114], [1.179, 1.214, 16.452], [6.041, 6.576, 23.801], [9.543, 3.765, 23.854], [2.489, 5.728, 20.113], [2.546, 10.456, 22.334], [9.516, 9.396, 18.498], [6.043, 1.328, 23.803], [6.043, 5.206, 22.33], [2.502, 10.069, 16.243], [9.521, 5.403, 20.183], [7.709, 6.774, 19.665], [4.251, 1.499, 19.83], [7.793, 9.343, 22.043], [6.043, 10.456, 22.333], [9.544, 9.014, 23.854], [6.044, 3.768, 23.858], [7.712, 1.608, 19.721], [4.291, 6.618, 21.844], [9.515, 2.701, 20.027], [6.142, 0.172, 20.228], [2.496, 0.295, 20.277], [6.145, 5.442, 20.191], [4.293, 4.091, 22.044], [4.293, 7.868, 23.431], [8.177, 2.796, 17.786], [4.5, 0.645, 14.295], [7.794, 2.621, 23.432], [6.117, 9.468, 18.355], [8.24, 1.485, 16.125], [4.293, 9.341, 22.044], [2.677, 2.749, 19.618], [0.877, 1.499, 19.749], [4.384, 6.419, 19.57], [9.545, 10.456, 22.331], [0.797, 9.342, 22.044], [2.544, 5.206, 22.331], [7.793, 4.093, 22.042], [7.76, 0.263, 18.169], [8.069, 5.467, 18.029], [5.57, 9.516, 16.493], [9.443, 7.92, 19.963], [9.536, 0.152, 20.152], [9.544, 1.324, 23.804], [0.792, 6.617, 21.846], [9.931, 9.113, 13.938], [1.937, 5.886, 13.029], [2.439, 4.11, 17.964], [6.717, 5.383, 15.777], [7.702, 0.091, 14.57], [0.383, 6.884, 14.043], [3.192, 10.397, 12.808], [3.482, 7.682, 18.208], [5.893, 7.859, 19.568], [8.068, 6.348, 16.193], [1.032, 9.24, 11.899], [5.977, 1.996, 16.276], [2.222, 8.372, 17.08], [4.353, 4.664, 12.418], [8.02, 7.904, 15.178], [0.61, 0.282, 18.14], [1.188, 0.596, 13.644], [6.222, 3.939, 17.46], [9.379, 9.933, 16.354], [6.259, 1.71, 13.545], [8.702, 4.307, 13.366], [9.454, 5.575, 15.216]]}, "structure_after_r2SCAN": {"cell_angstrom": [10.5, 10.5, 29.0], "elements": "O O O O Si O O Si O O O Si O O Si O O Si O O O O O O O O O O Si O Si O Si O O Si O Si O O O O Si O Si O O Si O O Si Si Si O O Si O O O O O Si Si O Si Si O Si Si Si O O O O O O O O O O Hf Hf Hf Hf Hf O Hf O O Hf Hf O O O O O O O O Hf O O O Hf Hf O Hf O O Hf Hf O Hf O O Hf O O O O O O Hf O O Hf Hf Hf O O Hf Hf Hf O Hf O O O O O O O O O O Sm O O Sm Sm O O Ti O O Ti O O O O Sm O Sm Sm O", "tags": "010000101011000010001100101101100111011101101010101010001111111000110110212121212221211122121222221122121221111222212111122112112111222211111221111111111111111111111", "positions_angstrom": [[1.927, 1.31, 7.534], [7.69, 8.784, 12.009], [3.949, 4.829, 5.762], [0.362, 1.265, 5.413], [1.901, 1.433, 5.901], [4.692, 8.739, 5.278], [6.589, 6.339, 12.189], [2.369, 4.428, 5.892], [9.38, 0.318, 11.904], [0.579, 6.617, 7.336], [1.869, 7.282, 15.778], [5.916, 4.891, 11.823], [9.398, 4.539, 7.113], [5.057, 4.369, 7.963], [8.849, 8.543, 5.958], [2.846, 0.21, 5.386], [0.637, 5.436, 18.122], [0.757, 1.27, 8.65], [10.086, 7.746, 5.237], [2.122, 8.178, 5.757], [10.12, 1.971, 15.597], [9.15, 6.569, 12.496], [7.41, 8.107, 5.325], [7.438, 3.297, 8.339], [5.433, 2.447, 9.682], [5.612, 6.641, 6.572], [4.934, 7.923, 9.414], [2.472, 8.412, 9.867], [5.364, 5.053, 6.532], [10.056, 3.748, 11.776], [2.94, 5.195, 11.825], [6.166, 9.104, 7.396], [8.04, 3.655, 6.862], [2.105, 4.019, 11.095], [0.165, 5.011, 9.457], [8.855, 8.262, 9.14], [9.86, 1.13, 7.845], [8.729, 9.378, 14.989], [4.508, 1.271, 11.764], [0.649, 2.504, 9.638], [2.357, 2.89, 5.339], [8.32, 9.736, 9.639], [7.9, 7.176, 11.678], [6.804, 4.389, 6.051], [0.098, 10.245, 12.807], [1.598, 4.3, 7.348], [4.067, 8.486, 11.93], [5.981, 8.136, 6.089], [6.922, 0.774, 11.284], [1.528, 5.65, 5.138], [5.469, 1.109, 10.512], [9.491, 1.085, 6.258], [6.061, 3.762, 9.056], [8.904, 10.156, 5.806], [3.611, 9.394, 7.584], [0.962, 7.053, 5.819], [6.765, 3.706, 12.516], [10.376, 8.136, 9.676], [8.052, 7.154, 10.023], [1.015, 0.019, 9.626], [6.182, 4.838, 10.229], [8.082, 10.127, 11.189], [3.787, 7.738, 10.556], [8.875, 8.168, 7.532], [4.966, 9.235, 8.475], [0.256, 5.11, 7.851], [3.439, 6.182, 10.641], [0.575, 3.837, 10.554], [3.306, 9.262, 5.985], [1.07, 9.037, 10.199], [5.142, 10.466, 9.464], [8.444, 2.309, 6.038], [2.6, 6.616, 23.759], [2.923, 2.23, 16.468], [2.596, 1.367, 23.762], [6.022, 2.636, 19.326], [6.098, 9.056, 23.818], [0.663, 2.787, 17.925], [4.345, 1.406, 21.808], [4.484, 0.281, 18.3], [9.598, 5.245, 22.288], [4.348, 2.66, 23.392], [0.849, 7.908, 23.39], [9.657, 4.078, 18.534], [7.847, 7.909, 23.39], [7.828, 2.808, 14.772], [0.691, 6.721, 19.661], [7.941, 8.123, 17.955], [7.847, 1.409, 21.807], [0.848, 2.658, 23.391], [4.427, 0.58, 16.256], [2.599, 9.057, 23.822], [0.805, 8.203, 18.224], [0.85, 4.13, 22.002], [0.844, 1.408, 21.806], [2.598, 3.808, 23.82], [9.597, 6.613, 23.76], [7.845, 6.659, 21.805], [4.515, 5.08, 18.068], [1.195, 1.216, 16.42], [6.096, 6.616, 23.76], [9.598, 3.804, 23.813], [2.543, 5.757, 20.074], [2.6, 10.495, 22.293], [9.584, 9.415, 18.484], [6.098, 1.367, 23.762], [6.098, 5.245, 22.289], [2.486, 10.048, 16.193], [9.576, 5.437, 20.146], [7.772, 6.788, 19.63], [4.313, 1.536, 19.785], [7.848, 9.382, 22.002], [6.098, 10.496, 22.292], [9.599, 9.053, 23.813], [6.099, 3.807, 23.817], [7.772, 1.626, 19.685], [4.346, 6.657, 21.803], [9.584, 2.741, 20.007], [6.208, 0.198, 20.188], [2.55, 0.34, 20.24], [6.212, 5.47, 20.164], [4.348, 4.13, 22.002], [4.348, 7.907, 23.39], [8.245, 2.788, 17.776], [4.516, 0.522, 14.291], [7.848, 2.66, 23.39], [6.174, 9.479, 18.329], [8.299, 1.473, 16.142], [4.348, 9.38, 22.003], [2.743, 2.771, 19.483], [0.953, 1.552, 19.704], [4.448, 6.436, 19.553], [9.6, 10.495, 22.29], [0.852, 9.381, 22.003], [2.598, 5.245, 22.29], [7.848, 4.132, 22.001], [7.814, 0.275, 18.113], [8.112, 5.476, 17.985], [5.577, 9.45, 16.489], [9.506, 7.948, 19.934], [9.567, 0.186, 20.114], [9.598, 1.363, 23.763], [0.847, 6.656, 21.805], [9.97, 9.185, 13.897], [2.031, 5.889, 12.945], [2.496, 4.194, 17.756], [6.87, 5.46, 15.628], [7.771, 0.112, 14.566], [0.484, 6.959, 13.99], [3.206, 10.312, 12.751], [3.543, 7.715, 18.22], [5.959, 7.873, 19.527], [8.181, 6.404, 16.19], [0.983, 9.183, 11.863], [5.974, 1.901, 16.221], [2.299, 8.365, 17.069], [4.401, 4.658, 12.372], [8.121, 7.928, 15.134], [0.668, 0.304, 18.132], [1.176, 0.664, 13.509], [6.275, 3.947, 17.291], [9.475, 9.931, 16.335], [6.264, 1.704, 13.58], [8.761, 4.345, 13.427], [9.6, 5.633, 15.281]]}, "notes_on_the_results": {"known_limit": "Where our DFT code holds a lanthanide's 4f shell in the core, it uses pslibrary's PAW files with an added f projector. That projector was set by agreement with VASP, so a repeat in VASP isn't wholly independent. "}, "run_times": ["melt and quench of 2 cells with the learned potential PET-MAD, 64 runs (165 atoms): 2,816 to 5,030 s each on 4 vCPUs (AMD EPYC, Intel Xeon).", "r²SCAN relaxation in our DFT code, 128 runs (165 atoms): 167 to 1,316 s each on 16 vCPUs (AMD EPYC, Intel Xeon).", "HSE06 single point in our DFT code, 4 runs (165 atoms): 504 to 948 s each on 16 vCPUs (AMD EPYC, Intel Xeon)."]}